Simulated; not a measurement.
{"formula": "Li2CdGeS4", "space_group": "Pmn2_1", "property": "relaxed structure and ground state", "method": {"name": "revPBE", "program": "dft", "in_general": "The crystal is relaxed with density functional theory in a plane-wave PAW code, using revPBE, a GGA functional, with spin. DFT starts from a learned potential's guess (PET-MAD or PET-OMat) where that lies near the starting structure, and from the starting structure too where the guess goes far. A few collinear magnetic orders are tried wherever a moment survives, and the relaxation keeps the starting symmetry unless such an order lowers it. All this is at 0 K, for perfectly ordered crystals, without zero-point energy, spin–orbit coupling, a Hubbard U or long-range dispersion forces."}, "values": {"volume_Å3_per_atom": 22.65, "density_g_per_cm3": 3.0, "formation_energy_eV_per_atom": -0.835, "band_gap_eV": 2.27, "least_direct_gap_eV": 2.27, "magnetic_order": "none"}, "structure": {"cell": {"a": 7.916, "b": 7.01, "c": 6.529}, "sites": [["Li", "4b", 0.2464, 0.1722, 0], ["Cd", "2a", 0, 0.3527, 0.4982], ["Ge", "2a", 0, 0.6731, 1.0007], ["S", "2a", 0, 0.3668, 0.8965], ["S", "2a", 0, 0.6904, 0.3458], ["S", "4b", 0.2288, 0.8309, 0.8816]], "relaxed_in": "revPBE", "starting_structure": "a measured one from the Crystallography Open Database", "before_relaxation": {"space_group": "Pmn2_1", "cell": {"a": 7.737, "b": 6.85, "c": 6.369}, "sites": [["Li", "4b", 0.2454, 0.1689, 0], ["Cd", "2a", 0, 0.3525, 0.4947], ["Ge", "2a", 0, 0.6739, 0.9981], ["S", "2a", 0, 0.3659, 0.8947], ["S", "2a", 0, 0.6928, 0.3441], ["S", "4b", 0.2293, 0.8313, 0.8768]]}}, "measured": ["Measured at an unlisted temperature: a = 7.737 Å, b = 6.850 Å and c = 6.369 Å (Lekse et al., Inorganic Chemistry, 2009; COD 4302973). The relaxed volume is 7.3% larger. In the measured cell, the relaxed fractional coordinates put every atom within 0.03 Å of its measured place."], "notes_on_the_results": {"notes": ["Relaxed Li₂CdGeS₄: space group Pmn2_1, 16 atoms in the primitive cell, 22.65 Å³ per atom, 3.00 g/cm³", "Neighbours: Li has 4 S at 2.44 to 2.52 Å [LiS₄ tetrahedron, angles 107 to 113°]. Cd has 4 S (1 at 2.57, 1 at 2.60 and 2 at 2.62 Å) [CdS₄ tetrahedron]. Ge has 4 S (1 at 2.25 and 3 at 2.26 Å) [GeS₄ tetrahedron]. S1 has 1 Ge at 2.25 Å, 2 Li at 2.47 Å and 1 Cd at 2.60 Å. S2 has 1 Ge at 2.26 Å, 2 Li at 2.44 Å and 1 Cd at 2.57 Å. S3 has 1 Ge at 2.26 Å, 2 Li at 2.50 and 2.52 Å and 1 Cd at 2.62 Å. The shortest Li–Cd distance is 3.89 Å, Li–Li 3.90 Å, Cd–Ge 3.95 Å and Li–Ge 3.98 Å.", "Formation energy: −0.835 eV per atom, from bcc Li (space group Im-3m), hcp Cd (space group P6_3/mmc), Ge (space group Fd-3m) and orthorhombic S₈ (space group Fddd).", "Magnetism: no moments survive from a start with parallel spins.", "Band gap (revPBE): 2.27 eV, direct, at Γ."]}, "run_times": {"this_calculation": ["revPBE single point, 2 runs (16 atoms): 16 s (120 k-points) and 37 s (36 k-points, spin-polarised) on 4 vCPUs.", "revPBE relaxation (16 atoms, 36 k-points, 6 steps): 38 s on 4 vCPUs (Intel Xeon).", "revPBE single point with band energies (16 atoms, 36 k-points, bands at 66 k-points): 17 s on 16 vCPUs (Intel Xeon).", "revPBE single point with band energies (16 atoms, 36 k-points, bands at 4 k-points): 19 s on 4 vCPUs (Intel Xeon).", "Together these used 12 vCPU-minutes."]}}